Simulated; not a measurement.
{"formula": "MgCdPu2O8", "space_group": "Cmmm", "property": "magnetic ground state among collinear orders", "method": {"name": "r²SCAN", "program": "dft", "known_error": "On compounds of Ce, Yb and the actinides in our tests, it told rightly whether a magnet has a net moment or is an antiferromagnet in 29 of 41, and gave moments to 30 of 43 that have no magnetic order."}, "notes": ["The moments are spins alone, and a site's is that within a sphere whose radius is about 0.4 of its atom's shortest bond.", "A label such as O1 counts that element's sites, in the structure's order.", "The values with spin–orbit coupling rest on a further run, with no atom moved and the spins started along c. All the others leave it out. A small change in an actinide's spin doesn't show that the coupling matters little.", "A partly filled 5f shell has several states in r²SCAN, and a calculation can end in one that is up to 0.1 eV per atom above the lowest, with another gap and another ranking of the magnetic orders.", "The moments on plutonium are the spins alone, without the orbital moment, which opposes the spin and is usually as large or larger. The real moments on plutonium, and their order, may be quite different, or they may vanish.", "r²SCAN puts the filled 5f levels of plutonium too high and the empty ones too low, so the real gap may be much wider than r²SCAN's, as it was by 1.5 to 2 eV in our tests of three dioxides."], "caution": "Some of these results are doubtful; see the notes after them.", "structure": {"cell": {"a": 6.617, "b": 6.833, "c": 6.943}, "sites": [["Mg", "2a", 0, 0, 0], ["Cd", "2d", 0, 0, 0.5], ["Pu", "4l", 0, 0.5, 0.2448], ["O", "4i", 0, 0.3057, 0], ["O", "4j", 0, 0.3163, 0.5], ["O", "8o", 0.2124, 0, 0.2344]], "relaxed_in": "r²SCAN", "starting_structure": "a calculated one from the Alexandria database"}, "values": {"magnetic_order": "antiferromagnetic", "kind_of_order_is_decided_in_this_method": true, "net_moment_μB_per_formula_unit": 0.0, "site_moments_μB": {"Pu": [1.95, -1.95], "O1": [0.1, -0.1], "O2": [0.08, -0.08], "O3": [0.12, -0.12]}, "with_spin_orbit": {"sizes_of_spin_moments_μB": {"Pu": 1.78}}, "without_it_on_the_same_k_points": {"sizes_of_spin_moments_μB": {"Pu": 1.95}}, "list_of_orders_from_another_structure_or_filling": [{"order": "the ground state's order (spins opposed in none of the Pu–Pu pairs at 3.39 Å, none at 3.53 Å, half at 4.77 Å and all at 6.85 Å)", "energy_meV_per_magnetic_atom": -30}, {"order": "spins opposed in none of the Pu–Pu pairs at 3.39 Å, none at 3.53 Å, half at 4.77 Å and none at 6.85 Å", "energy_meV_per_magnetic_atom": -2.4}, {"order": "parallel spins", "energy_meV_per_magnetic_atom": 0}, {"order": "spins opposed in none of the Pu–Pu pairs at 3.39 Å, none at 3.53 Å, all at 4.77 Å and none at 6.85 Å", "energy_meV_per_magnetic_atom": 0.6}, {"order": "spins opposed in all of the Pu–Pu pairs at 3.39 Å, none at 3.53 Å, half at 4.77 Å and all at 6.85 Å", "energy_meV_per_magnetic_atom": 12.9}]}, "ground_state": {"method": "r²SCAN", "program": "dft", "energy_above_hull_meV_per_atom": 13}, "notes_on_the_results": {"notes": ["By their coarse meshes of k-points, the list's energies can be several meV off.", "Spins are parallel out to 3.54 Å, and opposed in half of the Pu–Pu pairs at 4.76 Å and in half at 5.85 Å. The spins form alternating (110) layers, 4.8 Å apart.", "This is the lowest state found from 14 collinear starts. The list's distances and energies, per Pu, are from rougher runs with fewer k-points, on the structure to which parallel spins first relaxed. With the two compared states relaxed and with the full k-points, this state lies 2.0 meV per Pu below parallel spins. The list leaves out further states, from +4.2 up. In the list, the state at 0 is a metal.", "Parallel spins gain 37 meV per Pu by a distortion that changes the crystal's symmetry, to which an opposed order led, and the comparison allows for that. Much of that gain may come from another filling of the f orbitals, and not from the atoms' moves.", "In its magnetic order, a distortion strains the crystal by up to 0.5% and shifts atoms by up to 0.05 Å, which is averaged out in the structure that is given.", "The list is from before parallel spins gained 37 meV per Pu, so its differences hold much of that gain, and aren't couplings of the spins."]}}